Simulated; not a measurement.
{"step": "cyclo[C(CHC)CH(O)CCHCHCH]* + O* → cyclo[C(CHC)CCHCHCCH(O)]* + OH*", "face": "Ru(10-15)", "about": "Part of a network of reactions for the thermal atomic layer deposition of Ru on itself. The slab was cut from the crystal at rev-vdW-DF2's lattice (a = 2.711, c = 4.276 Å), and is 7.2 Å thick, with its lowest 50% of atoms held. It has narrow (0001) terraces, between steps of both close-packed sorts. In rev-vdW-DF2's tests of this slab with Cl, CO and an adatom, a finer k-mesh than the energies' moved an energy of adsorption by up to 0.01 eV (0.6%), a wider cell (where the site was the same) by 0.01 eV (0.6%), and more held layers by 0.13 eV (7.0%), where the percentages are of those energies' mean size.", "method": "Plane-wave PAW DFT in our DFT code. rev-vdW-DF2 made the structures and vibrations, from starts that learned potentials proposed, and r²SCAN+rVV10, optB88-vdW and RPBE are single points on those structures. optB88-vdW is close kin to rev-vdW-DF2, so their agreement shows little, and RPBE has no dispersion, so it binds large fragments too weakly. A star marks what is adsorbed. Each fragment is alone in its cell on a clean face, where a film that grows is crowded and rough. Energies are electronic, with no zero-point energy unless they say so. The slab is Ru100, with its lowest 50 atoms held, in a cell of 1.69 nm² by 22.5 Å, with a dipole correction. Its k-mesh is 2×2 shifted for structures and 2×2 shifted for energies, which are extrapolated from a Gaussian smearing of 0.2 eV. Each energy had a search for lower electronic states. rev-vdW-DF2's also tested for a magnet, and the other methods have spin only where it found one. Wavenumbers are with the slab held still, so by the reduced mass the stretch of a bond to one of its atoms is too low, by up to about half where that atom is much the lighter. Reactants and products are each at their lowest found, and apart, from runs that aren't among those timed here. Atoms count as bonded within 1.22 times the sum of their covalent radii plus 0.1 Å, and hollows of different stacking aren't told apart.", "search": "The learned potential PET-MAD began 18 scans and 40 guesses with the bonds half made, and refined the lowest, which it also tried at 24 other places. Another learned potential climbed from 32 copies of the lowest tops. DFT tried 3 of the lowest paths, and a lower one may exist. Moves between sites and conformers are taken to be faster than the step. One calculator jumped between all these structures, which is the likely cause of any warning on its trajectory's energy.", "known_errors": ["Against 15 barriers of small molecules on Ru, Rh, Ir and NiAl, derived from measurements (three are those of functionals that match molecular beams, one of them RPBE), the mean absolute error was 0.41 eV (46% of the mean size) in rev-vdW-DF2, 0.50 (55%) in r²SCAN+rVV10, 0.35 (39%) in optB88-vdW and 0.16 (18%) in RPBE. On average rev-vdW-DF2 put the 7 from the gas 0.56 eV (77%) too low, the 5 splittings on the surface 0.29 eV (31%) too low and the 3 recombinations 0.28 eV (22%) too high. In rev-vdW-DF2, 29 differences between them of over 0.2 eV (0.87 on average) were 58% off, and 86% had the right sign. So rev-vdW-DF2 missed our pass mark (0.2 eV and 25%, with differences under 50% off and 85% right in sign). RPBE met it. Trends between faces are barely tested. No measured case had a halogen, a precursor or a large ligand, or was on Mo or a silicide.", "A random 162 steps were searched again on PET-MAD alone, about three times as hard and from another seed. In rev-vdW-DF2 its top was over 0.1 eV lower (about 14% of a typical barrier) in 24, and that much higher in 11. Only 10 of the lower ones were converged saddles that lead to the products, and those were at most 0.5 eV lower.", "As a test of the program alone, VASP made r²SCAN+rVV10 single points on the same structures for 1099 steps of smaller fragments without spin. Its barriers differed from our DFT code's by a mean 0.004 eV (0.6% of their mean size), and by at most 0.03."], "outcome": "The top is a saddle that was converged on DFT's forces, with a negative curvature along its mode. DFT relaxations from its two sides gave the structures before and after it. Those could stop at 0.05 eV/Å, so either may be a shelf and no true minimum.", "top_above_the_reactants_eV": {"rev-vdW-DF2": 1.75, "r²SCAN+rVV10": 1.83, "optB88-vdW": 1.79, "RPBE": 1.8, "range": "0.08 eV, 4% of their mean size (0.08 eV without RPBE)"}, "reaction_energy_eV": {"rev-vdW-DF2": 0.5, "r²SCAN+rVV10": 0.51, "optB88-vdW": 0.54, "RPBE": 0.46, "range": "0.08 eV, 16% of their mean size (0.04 eV without RPBE)", "signs": "agree"}, "rates": {"about": "By transition-state theory, at kT/h over the highest in free energy of the top and the two sides, with no tunnelling, diffusion or count of equivalent paths. Where two fragments meet, a constant is per site, and is to be multiplied by both coverages. The adsorbate's atoms vibrate harmonically on a rigid slab, with imaginary modes and those under 50 cm⁻¹ raised to that, which understates the entropy of what is loosely bound.", "°C": [200, 300, 400], "forward": {"rev-vdW-DF2_zero_point_change_to_the_top_eV": -0.13, "rev-vdW-DF2_prefactor_over_the_top_at_300_°C_per_s": "6.7e+12", "log10_rate_constant_per_s": {"rev-vdW-DF2": [-4.4, -1.4, 0.8], "r²SCAN+rVV10": [-5.3, -2.1, 0.1], "optB88-vdW": [-4.9, -1.8, 0.4], "RPBE": [-5.0, -1.9, 0.4], "range": [0.9, 0.7, 0.7], "range_without_RPBE": [0.9, 0.7, 0.7]}}, "backward": {"rev-vdW-DF2_zero_point_change_to_the_top_eV": -0.11, "rev-vdW-DF2_prefactor_over_the_top_at_300_°C_per_s": "2.4e+12", "log10_rate_constant_per_s": {"rev-vdW-DF2": [0.2, 2.4, 3.9], "r²SCAN+rVV10": [-0.5, 1.7, 3.3], "optB88-vdW": [0.1, 2.3, 3.8], "RPBE": [-0.8, 1.5, 3.1], "range": [1.0, 0.9, 0.8], "range_without_RPBE": [0.7, 0.7, 0.6]}}}, "in_rev-vdW-DF2": {"apart": {"cyclo[C(CHC)CH(O)CCHCHCH]*": "C to 3 Ru; C to 1 Ru (×5); C to 2 Ru; O to 2 Ru", "O*": "O to 2 Ru", "cyclo[C(CHC)CCHCHCCH(O)]*": "C to 3 Ru; C to 1 Ru (×4); C to 2 Ru (×2); O to 2 Ru", "OH*": "O to 2 Ru"}, "along_the_path": {"before": {"eV_against_the_top_on_the_structures_mesh": -1.3, "parting_C5–H6_Å": 1.09, "forming_H6–O15_Å": 2.14, "bonded": "C to 3 Ru; C to 1 Ru (×5); C to 2 Ru; O to 2 Ru (×2)"}, "top": {"eV_against_the_top_on_the_structures_mesh": 0.0, "parting_C5–H6_Å": 1.49, "forming_H6–O15_Å": 1.18, "bonded": "C to 3 Ru; C to 1 Ru (×4); C to 2 Ru (×2); O to 2 Ru (×2)"}, "after": {"eV_against_the_top_on_the_structures_mesh": -0.67, "parting_C5–H6_Å": 2.65, "forming_H6–O15_Å": 0.98, "bonded": "C to 3 Ru; C to 1 Ru (×4); C to 2 Ru (×2); O to 2 Ru (×2)"}}, "at_the_top": {"bonds_to_the_slab_Å": {"C1–Ru(s)": [1.97, 2.1, 2.13], "C2–Ru(s)": [2.33], "C4–Ru(s)": [2.21], "C5–Ru(s)": [2.24, 2.45], "C7–Ru(s)": [2.24], "C9–Ru(s)": [2.48], "C11–Ru(s)": [2.09, 2.15], "O14–Ru(s)": [2.02, 2.17], "O15–Ru(s)": [2.0, 2.03]}, "own_bonds_Å": {"C1–C2": 1.41, "C2–C4": 1.51, "C4–C5": 1.44, "C5–C7": 1.47, "C7–C9": 1.43, "C9–C11": 1.45, "C4–C12": 1.55, "C11–C12": 1.53, "C12–O14": 1.43, "H6–O15": 1.18}, "bader_charge_e": -2.27, "bader_charges_e": {"C1": -0.46, "C2": -0.07, "C4": -0.11, "C5": -0.33, "C7": -0.12, "C9": -0.11, "C11": -0.31, "C12": 0.5, "O14": -0.99, "O15": -0.92}, "work_function_eV": {"clean": 4.87, "with_it": 4.78}, "d_band_centre_of_the_bonded_atoms_when_clean_eV": -1.44, "largest_move_of_a_slab_atom_Å": 0.2, "wavenumbers_cm-1": "1539i 159 195 239 266 282 297 324 362 377 403 422 447 476 504 525 536 558 559 602 696 722 744 785 809 851 953 967 982 1031 1064 1159 1165 1186 1200 1239 1271 1308 1317 1333 1476 2841 2961 3010 3035", "structure_Å": "C1 0.00 0.00 1.10; C2 1.37 0.11 1.45; H3 1.74 1.02 1.94; C4 2.39 -0.98 1.29; C5 2.19 -2.41 1.36; H6 0.79 -2.69 1.75; C7 3.35 -3.31 1.42; H8 3.30 -4.19 2.07; C9 4.64 -2.83 1.02; H10 5.51 -3.48 1.17; C11 4.85 -1.43 0.68; C12 3.85 -0.47 1.33; H13 4.15 -0.27 2.39; O14 3.83 0.78 0.65; O15 -0.33 -2.93 1.42; Ru(s) 0.77 0.67 -0.74; Ru(s) -1.66 0.89 0.11; Ru(s) -0.64 -1.52 0.02; Ru(s) 2.01 -1.70 -0.76; Ru(s) 0.80 -3.96 0.08; Ru(s) 3.33 -4.08 -0.69; Ru(s) 4.62 -1.84 -1.41; Ru(s) 6.64 -0.75 -0.15; Ru(s) 3.33 0.57 -1.45; Ru(s) 5.44 1.67 -0.18"}}, "notes": ["Whatever has over nine atoms other than H is in a wider cell than the rest. Each energy is taken against its own cell's clean slab."], "run_times": ["a search for a fragment's poses with the learned potential PET-MAD (114 atoms): 1,347 s on 16 vCPUs (Intel Xeon).", "a search for a step's saddles with the learned potential PET-MAD (115 atoms): 1,685 s on 16 vCPUs (AMD EPYC).", "rev-vdW-DF2 search for a saddle and its ends in our DFT code, with the learned potential PET-MAD choosing the steps, 2 runs (115 atoms): 734 to 1,900 s each on 16 vCPUs (AMD EPYC).", "rev-vdW-DF2 relaxation of a slab in our DFT code (100 atoms): 60 s on 16 vCPUs (AMD EPYC).", "rev-vdW-DF2 single point on a slab in our DFT code, with a search for lower electronic states, 3 runs (100 to 115 atoms): 82 to 747 s each on 16 vCPUs (AMD EPYC).", "r²SCAN+rVV10 single point on a slab in our DFT code, with a search for lower electronic states, 2 runs (100 to 115 atoms): 308 to 312 s each on 16 vCPUs (AMD EPYC).", "optB88-vdW single point on a slab in our DFT code, with a search for lower electronic states, 2 runs (100 to 115 atoms): 65 to 84 s each on 16 vCPUs (AMD EPYC).", "RPBE single point on a slab in our DFT code, with a search for lower electronic states, 2 runs (100 to 115 atoms): 55 to 69 s each on 16 vCPUs (AMD EPYC, Intel Xeon).", "searches for saddles and their ends with a learned potential, and not DFT (115 atoms): 29 s on one shared H100.", "rev-vdW-DF2 force constants of an adsorbate by finite differences in our DFT code, 3 runs (115 atoms): 1,471 to 3,748 s each on 16 vCPUs (Intel Xeon)."]}